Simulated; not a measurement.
{"formula": "Ba5(BO3)3F", "space_group": "Pnma", "property": "relaxed structure and ground state", "method": {"name": "LDA", "program": "dft", "in_general": "The crystal is relaxed with density functional theory in a plane-wave PAW code, using LDA, the local density approximation, with spin. DFT starts from a learned potential's guess (PET-MAD or PET-OMat) where that lies near the starting structure, and from the starting structure too where the guess goes far. A few collinear magnetic orders are tried wherever a moment survives, and the relaxation keeps the starting symmetry unless such an order lowers it. All this is at 0 K, for perfectly ordered crystals, without zero-point energy, spin–orbit coupling, a Hubbard U or long-range dispersion forces.", "caveats": ["Its PAW files were made for PBE, and in tests two programs' LDA formation energies typically differed by 0.01 eV per atom, and by 0.02 in oxides."]}, "values": {"volume_Å3_per_atom": 15.2, "density_g_per_cm3": 5.35, "formation_energy_eV_per_atom": -3.202, "band_gap_eV": 4.15, "least_direct_gap_eV": 4.15, "magnetic_order": "none"}, "structure": {"cell": {"a": 7.477, "b": 14.458, "c": 10.126}, "sites": [["Ba", "4c", 0.213, 0.25, 0.0209], ["Ba", "8d", 0.0268, 0.6105, 0.2522], ["Ba", "8d", 0.2442, 0.1204, 0.3729], ["B", "4c", 0.2203, 0.25, 0.6144], ["B", "8d", 0.1974, 0.0395, 0.0593], ["O", "4c", 0.0636, 0.25, 0.5443], ["O", "4c", 0.2187, 0.25, 0.7509], ["O", "4c", 0.3815, 0.25, 0.5496], ["O", "8d", 0.0884, 0.0889, 0.1434], ["O", "8d", 0.2193, 0.0393, 0.6041], ["O", "8d", 0.2238, 0.0681, 0.9308], ["F", "4c", 0.3993, 0.25, 0.2347]], "relaxed_in": "LDA", "starting_structure": "a measured one from the Crystallography Open Database", "before_relaxation": {"space_group": "Pnma", "cell": {"a": 7.608, "b": 14.83, "c": 10.287}, "sites": [["Ba", "4c", 0.2123, 0.25, 0.0207], ["Ba", "8d", 0.0262, 0.6101, 0.2517], ["Ba", "8d", 0.2441, 0.1195, 0.3737], ["B", "4c", 0.2194, 0.25, 0.6147], ["B", "8d", 0.1996, 0.0407, 0.0597], ["O", "4c", 0.0654, 0.25, 0.5461], ["O", "4c", 0.2187, 0.25, 0.7494], ["O", "4c", 0.3794, 0.25, 0.5507], ["O", "8d", 0.0919, 0.0884, 0.1428], ["O", "8d", 0.2193, 0.0373, 0.6052], ["O", "8d", 0.2265, 0.0685, 0.9336], ["F", "4c", 0.3984, 0.25, 0.2351]]}}, "measured": ["Measured at an unlisted temperature: a = 7.608 Å, b = 14.830 Å and c = 10.287 Å (Rashchenko et al., Journal of Applied Crystallography, 2013; COD 2300387). The relaxed volume is 5.7% smaller. In the measured cell, the relaxed fractional coordinates put every atom within 0.04 Å of its measured place."], "notes_on_the_results": {"notes": ["Relaxed Ba₅(BO₃)₃F: space group Pnma, 72 atoms in the primitive cell, 15.20 Å³ per atom, 5.35 g/cm³", "Neighbours: Ba1 has 1 F at 2.57 Å and 7 O at 2.58 to 2.80 Å [1 more F at 3.41 Å]. Ba2 has 9 O at 2.56 to 3.12 Å. Ba3 has 2 F at 2.61 and 3.37 Å and 6 O at 2.62 to 2.89 Å [1 more O at 3.58 Å]. B1 and B2 have 3 O at 1.37 to 1.38 Å. O1, O2 and O3 have 1 B at 1.37 to 1.38 Å and 5 Ba at 2.58 to 2.96 Å. O4 and O6 have 1 B at 1.38 Å and 4 Ba at 2.62 to 3.12 Å. O5 has 1 B at 1.38 Å and 3 Ba (1 at 2.56, 1 at 2.62 and 1 at 2.63 Å). F has 6 Ba (3 at 2.57 to 2.61 and 3 at 3.37 to 3.41 Å). The shortest Ba–B distance is 3.02 Å and Ba–Ba 3.74 Å.", "Formation energy: −3.202 eV per atom, from bcc Ba (space group Im-3m), α-rhombohedral B (space group R-3m), O₂ molecules and F₂ molecules.", "Magnetism: no moments survive from a start with parallel spins.", "Band gap (LDA): 4.15 eV, direct, at Γ."]}, "run_times": {"this_calculation": ["The learned potential PET-MAD, first guess at the structure, which DFT may not use (72 atoms): 19 s on 4 vCPUs (AMD EPYC).", "LDA single point, 2 runs (72 atoms): 18 s (12 k-points, spin-polarised) and 19 s (36 k-points) on 16 vCPUs (AMD EPYC).", "LDA relaxation (72 atoms, 12 k-points, 6 steps): 23 s on 16 vCPUs (Intel Xeon).", "LDA single point with band energies, 2 runs (72 atoms, 12 k-points): 12 s (bands at 4 k-points) and 51 s (bands at 28 k-points) on 16 vCPUs (AMD EPYC).", "Together these used 34 vCPU-minutes."]}}